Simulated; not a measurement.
{"formula": "Cu9Fe9S16", "space_group": "P-42m", "property": "surface energy and work function", "of": {"face": "(1 0 0)", "terminations": ["half a plane of S, with Cu2Fe3 at 1.30 Å beneath it as cut", "half a plane of S, with Cu2Fe at 1.27 Å beneath it as cut"]}, "method": {"name": "r²SCAN on a slab", "program": "dft"}, "notes": ["The cut leaves half of one plane on each side, and a face that ends in a whole plane can have very different values.", "The cut breaks 10.6 Cu–S (2.28 to 2.33 Å), 3.5 Fe–S (2.26 Å) and 1.8 Cu–Fe (2.69 Å) bonds per nm², for the two new faces together.", "The slab's two sides differ, so its energy and stress are their means, and any pair of numbers is in the order of the terminations.", "The slab is bare and stoichiometric. A learned potential (PET-OMat) chose its cut and starting positions, from which r²SCAN relaxed it, with its middle held.", "The remaining notes are on the crystal's structure and ground state.", "In square sheets of Fe in tetrahedra, r²SCAN gives moments that are too large, and often a gap. Real crystals with such sheets are mostly metals, with smaller moments or, as in FeSe and LiFeAs, no magnetic order.", "r²SCAN can give a metal moments that are too large, or that the real one lacks, and can choose the wrong order."], "caution": "Some of these results are doubtful; see the notes after them.", "structure": {"cell": {"a": 10.511, "c": 5.37}, "sites": [["Cu", "1a", 0, 0, 0], ["Cu", "4j", 0.2428, 0.5, 0.5], ["Cu", "4n", 0.2516, 0.2516, 0.0109], ["Fe", "1b", 0.5, 0.5, 0.5], ["Fe", "1c", 0, 0, 0.5], ["Fe", "1d", 0.5, 0.5, 0], ["Fe", "2e", 0.5, 0, 0], ["Fe", "4k", 0.2581, 0, 0.5], ["S", "4n", 0.1272, 0.1272, 0.7434], ["S", "4n", 0.3754, 0.3754, 0.7486], ["S", "8o", 0.1232, 0.3752, 0.2436]], "relaxed_in": "r²SCAN", "starting_structure": "a measured one from the Crystallography Open Database", "slab": {"atoms": 34, "thickness_A": 10.4, "surface_cell": {"a": 5.37, "b": 10.57, "gamma": 90.0}}}, "values": {"mean_surface_energy_J_per_m2": null, "work_function_eV": null}, "ground_state": {"method": "r²SCAN", "program": "dft", "energy_above_hull_meV_per_atom": 32, "magnetic_order": "ferrimagnetic", "kind_of_order_is_decided_in_this_method": false}, "notes_on_the_results": {"notes": ["The slab, or the cell that it's set against, may not have kept the crystal's state of spins and orbitals. So its figures are unreliable, and none is given as a value.", "The remaining notes are on the crystal's structure and ground state.", "The magnetic order is undecided, since the lowest states are too close to rank with confidence.", "In its magnetic order, a distortion strains the crystal by up to 0.6% and shifts atoms by up to 0.03 Å, which is averaged out in the structure that is given."], "on_the_method": {"known_error": "None applies, since it gives no value."}}, "run_times": {"this_property": ["The learned potential PET-OMat, first guess at the structure, which DFT may not use (34 atoms): 9 s on 4 vCPUs (Intel Xeon).", "The learned potential PET-OMat, screening and relaxations of candidate slabs, 4 runs: from 68 s (at most 96 atoms, 1 face) to 3.3 min (at most 115 atoms, 5 faces) on 16 vCPUs, summing to 8.6 min.", "r²SCAN relaxation in a fixed cell, 4 runs (spin-polarised, cell with vacuum): from 2.7 min (34 atoms, 28 k-points, 6 steps) to 20 min (68 atoms, 21 k-points, 10 steps) on 16 vCPUs, summing to 47 min.", "r²SCAN single point, 7 runs (spin-polarised): from 2.5 min (34 atoms, 66 k-points, cell with vacuum) to 12 min (68 atoms, 44 k-points, cell with vacuum) on 16 vCPUs (AMD EPYC), summing to 53 min.", "r²SCAN single point with band energies (68 atoms, 36 k-points, bands at 14 k-points, spin-polarised, cell with vacuum): 12 min on 16 vCPUs (AMD EPYC).", "Together these used 32 vCPU-hours.", "These runs were for 4 cuts of its faces together."]}}